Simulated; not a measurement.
{"formula": "AgInAs2Se6", "space_group": "P-31c", "property": "orbital make-up of the electronic states", "method": {"name": "r²SCAN+rVV10, with Löwdin's projections of the states", "program": "our DFT code", "known_error": "In our tests on 61 crystals, our DFT code and VASP agreed within 0.05 eV on a centre and 1 point on a share nine times in ten, but another choice of orbitals often changes a share by 10 to 60% of itself, and typically moves a centre by 0.1 eV, or by 0.3 for an early metal's d and 0.7 for a metal's p."}, "notes": ["Our DFT code projects the states on free atoms' orbitals, made orthogonal by Löwdin's method, and our own script averages over energy, so counts and shares are approximate.", "A shell's centre is the mean energy of the middle 80% of its filled states, over all its element's atoms, and its marks are the means around their 10% and 90% points. Its count includes its share of the bonds, so a formally empty shell has one too.", "Energies are from the valence-band top, and states are counted down to −12 eV, or −17 for In 5s, In 5p, As 4s, As 4p and Se 4p. A shell may have gaps between its marks, so its centre is a mean and needn't be a level. Weight in a distant band can pull a mark far out, and the centre too.", "The shares of the highest filled and the lowest empty state are means over any states that are degenerate with them. Those within 0.3 eV can differ, since a flatter band nearby can outweigh that state.", "The rest of the states lies in shells that aren't named, such as most elements' outer s, or in no orbital, as between the atoms. Most metals' empty p shells aren't projected on, so their neighbours' counts and shares take in part of that weight.", "These states are calculated without spin–orbit coupling, which would split In 5p and Se 4p.", "The remaining notes are on the crystal's structure and ground state.", "r²SCAN+rVV10 puts Cu's and Ag's filled d levels too high, so such a compound's gap is typically 0.6 to 1.1 eV too narrow, and can close."], "structure": {"cell": {"a": 6.586, "c": 13.594}, "sites": [["Ag", "2c", "1/3", "2/3", 0.25], ["In", "2a", 0, 0, 0.25], ["As", "4f", "1/3", "2/3", 0.6593], ["Se", "12i", -0.0007, 0.319, 0.1165]], "relaxed_in": "r²SCAN+rVV10", "starting_structure": "a calculated one from the Open Quantum Materials Database"}, "values": {"filled_shells": {"Ag 4d": {"electrons_per_atom": 9.9, "centre_eV": -3.05, "lower_mark_eV": -3.8, "upper_mark_eV": -1.4}, "In 5s": {"electrons_per_atom": 1.0, "centre_eV": -6.14, "lower_mark_eV": -12.1, "upper_mark_eV": -3.4}, "In 5p": {"electrons_per_atom": 1.6, "centre_eV": null, "lower_mark_eV": null, "upper_mark_eV": -1.9}, "As 4s": {"electrons_per_atom": 1.5, "centre_eV": -12.59, "lower_mark_eV": -15.7, "upper_mark_eV": -7.7}, "As 4p": {"electrons_per_atom": 3.0, "centre_eV": null, "lower_mark_eV": null, "upper_mark_eV": -2.4}, "Se 4p": {"electrons_per_atom": 4.4, "centre_eV": -2.68, "lower_mark_eV": -5.9, "upper_mark_eV": -0.6}}, "shares_within_0.3_eV_of_the_valence_band_top_percent": {"Se 4p": 76, "Ag 4d": 18, "As 4p": 2, "As 4s": 1, "the rest": 2}, "shares_within_0.3_eV_of_the_conduction_band_bottom_percent": {"Se 4p": 45, "In 5s": 22, "As 4s": 10, "As 4p": 5, "In 5p": 1, "Ag 4d": 1, "the rest": 17}, "shares_of_the_highest_filled_state_percent": {"Se 4p": 78, "Ag 4d": 17, "As 4p": 1, "the rest": 2}, "shares_of_the_lowest_empty_state_percent": {"Se 4p": 40, "In 5s": 25, "As 4s": 9, "As 4p": 5, "Ag 4d": 1, "the rest": 21}}, "ground_state": {"method": "r²SCAN+rVV10", "program": "our DFT code", "energy_above_hull_meV_per_atom": 63, "magnetic_order": "none"}, "notes_on_the_results": {"notes": ["Part of In 5p lies far down, among the s bands, which pull its lower mark down to −14.1 eV, and can pull its centre too, which comes out at −6.08 eV, so neither is given as a value.", "Part of As 4p lies far down, among the s bands, which pull its lower mark down to −13.2 eV, and can pull its centre too, which comes out at −5.90 eV, so neither is given as a value."]}, "run_times": {"this_property": ["Our DFT code, r²SCAN+rVV10 single point with density of states (20 atoms, 75 k-points, 400-point k-mesh for the density of states): 76 s on 16 vCPUs (Intel Xeon)."]}}